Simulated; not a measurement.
{"formula": "Li2In2Te3S", "space_group": "C2", "property": "effective masses", "method": {"name": "r²SCAN+rVV10 without spin–orbit coupling or phonons, as the bare bands' conductivity masses, averaged over each edge's carriers at 300 K", "program": "The DFT code and BoltzTraP2 26.3.1", "known_error": "In our tests against HSE06 with spin–orbit coupling, r²SCAN's mean masses were 8% off for the electrons of 12 semiconductors and 13% off for the holes of nine, which were mostly too light."}, "notes": ["A carrier's mass is the harmonic mean over directions.", "The distance to the next band is the least at one k-point, among the states within 0.1 eV of the edge.", "Spin–orbit coupling on its heavy atoms can change the masses markedly.", "The remaining notes are on the crystal's structure and ground state.", "The gap in r²SCAN+rVV10 is typically 20 to 30% too narrow, by our tests.", "With spin–orbit coupling a gap in r²SCAN+rVV10 is usually too narrow, so it needn't be nearer the real one than the gap without."], "structure": {"cell": {"a": 13.551, "b": 6.333, "c": 6.185, "beta": 116.08}, "sites": [["Li", "4c", 0.1083, 0, 0.8262], ["In", "4c", 0.1224, 0.4573, 0.3849], ["Te", "2a", 0, 0.7245, 0], ["Te", "4c", 0.2495, 0.7175, 0.7707], ["S", "2b", 0, 0.2335, 0.5]], "relaxed_in": "r²SCAN+rVV10", "starting_structure": "a calculated one from the Open Quantum Materials Database"}, "values": {"electron_mass_mₑ": 0.28, "electron_masses_by_direction_mₑ": {"at 8° from [10−1]": 0.23, "along b": 0.28, "at 27° from the normal to the ab plane": 0.35}, "electron_density_of_states_mass_mₑ": 0.27, "effective_density_of_conduction_states_at_300_K_per_cm3": 3.4e+18, "conduction_bottom_at": "Γ", "distance_to_the_next_conduction_band_eV": 0.75, "hole_mass_mₑ": 0.56, "hole_masses_by_direction_mₑ": {"at 17° from a": 0.23, "along b": 1.1, "at 17° from the normal to the ab plane": 6.1}, "hole_density_of_states_mass_mₑ": 1.1, "effective_density_of_valence_states_at_300_K_per_cm3": 2.9e+19, "valence_top_at": "Γ", "distance_to_the_next_valence_band_eV": 0.18}, "ground_state": {"method": "r²SCAN+rVV10", "program": "dft", "energy_above_hull_meV_per_atom": 12, "magnetic_order": "none"}, "run_times": {"this_property": ["r²SCAN+rVV10 single point with band energies, 2 runs (8 atoms, 36 k-points): 21 s (bands at 65 k-points) and 31 s (bands at 56 k-points) on 4 vCPUs (Intel Xeon).", "r²SCAN+rVV10 single point with band energies, 4 runs (8 atoms, 36 k-points): from 18 s (bands at 289 k-points) to 25 s (bands at 320 k-points) on 16 vCPUs, summing to 81 s.", "BoltzTraP2, band interpolation and Boltzmann transport (8 atoms, 5 bands, 644 irreducible k-points): 35 s on 4 vCPUs (AMD EPYC).", "Together these used 27 vCPU-minutes."]}}